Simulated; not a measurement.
{"formula": "NbGe", "space_group": "Cmcm", "property": "optical response and colour of a metal", "method": {"name": "r²SCAN", "program": "dft", "known_error": "In our tests on 21 metals, its reflectance near 633 nm missed the measured one by 4 percentage points in the median, but by 19 to 28 in copper, TiN and AuAl₂, and in an earlier test by 38 in VN."}, "notes": ["The spectrum is that of independent particles, without local fields or spin–orbit coupling. The free electrons' damping isn't calculated, but taken as 0.1 eV. The transitions between bands are smeared by 0.1 eV, and their lifetimes, which would smooth peaks and dips, are left out.", "A reflectance is a flat surface's at normal incidence, and the colour is that of its mirror reflection in daylight. They and ε are means over polarisations. The film is free-standing and has that mean ε, and the sunlight is AM1.5G. The sphere is far smaller than the wavelength, and a value for a range is a mean over photon energy.", "The lowest plasmon is taken as the first energy at which ε₁ rises through zero with an ε₂ under 2, or under 5 if that zero is sharp. The strongest peak of energy loss can lie far higher. Over 8 eV ε₁ often grazes zero, so the plasmon can be many eV wide, and another zero could have counted. Its energy hasn't been tested against measurement."], "caution": "The crystal's structure or ground state is in some doubt; see the notes after the results.", "values": {"unscreened_plasma_energy_of_free_electrons_eV": 2.78, "least_unscreened_plasma_energy_over_polarisations_eV": 2.05, "polarisation_of_plasmon_and_onset": "along a", "lowest_plasmon_eV": 19.45, "interband_onset_eV": null, "reflectance_percent": {"450 nm": 47, "550 nm": 52, "633 nm": 52, "650 nm": 51}, "permittivity_at_633_nm": {"ε1": 8.9, "ε2": 23}, "interband_ε2": {"0.5 eV": 57, "0.75 eV": 35, "1 eV": 29, "1.25 eV": 27, "1.5 eV": 24, "2 eV": 23, "3 eV": 16, "5 eV": 13}, "colour_CIELAB": {"L*": 77, "a*": -1, "b*": 5, "C*": 5}, "sunlight_absorbed_by_an_opaque_piece_percent": 47, "daylight_through_a_10_nm_film_percent": 21, "width_of_hyperbolic_range_eV": 0.0, "absorption_of_a_small_sphere_in_water_um2_per_um3": {"400 to 700 nm": 11, "700 to 1350 nm": 4.6}, "mean_interband_ε2_from_800_to_2500_nm": 32}, "structure": {"cell": {"a": 3.419, "b": 9.53, "c": 12.744}, "sites": [["Nb", "4c", 0, 0.1221, 0.25], ["Nb", "8f", 0, 0.4351, 0.1101], ["Ge", "4c", 0, 0.8324, 0.25], ["Ge", "8f", 0, 0.1501, 0.0445]], "relaxed_in": "r²SCAN", "starting_structure": "a calculated one from the Alexandria database"}, "ground_state": {"method": "r²SCAN", "program": "dft", "energy_above_hull_meV_per_atom": 74, "magnetic_order": "none"}, "notes_on_the_results": {"notes": ["The free electrons' plasma energy is 2.78 eV (3.2 along a, 2.1 along b and 2.9 along c). The plasmon is given for light polarised along a, where the crystal conducts best. That polarisation's ε₁ first rises through zero at 0.85 eV, but with an ε₂ of 26 that is too damped to count as a plasmon. The lowest zero that is sharp, or has little loss, is the plasmon at 19.45 eV.", "For light polarised along a, the ε₂ of the transitions between bands is already over 1 at 0.3 eV, the lowest energy that is looked at, so no onset is given. A clear window, in which it stays under 1 just above the plasmon, is looked for only where the plasmon lies under 5 eV.", "At 633 nm, depending on the polarisation, it reflects 50% along a, 51% along b and 55% along c, a contrast of 5 points.", "The absorption of a small sphere of it in water has no strong, clear peak between 0.5 and 5 eV, but rises to 39 μm² per μm³ by 5 eV. The sphere's plasmon needs ε₁ near −3.5 and a small ε₂.", "From 4.32 eV to 5.27 eV, ε₁ is negative for one polarisation and positive for another, and that is the widest of several such stretches. But to count as hyperbolic it has to be larger in size than ε₂ in both, and no such range is 0.05 eV wide. Within that stretch it comes nearest at 4.92 eV, where ε is −1.9 + 13i along a, 1.4 + 13i along b and −1.6 + 14i along c.", "The remaining notes are on the crystal's structure and ground state.", "Another structure of this formula, one from Alexandria in space group P2_13, lies 5 meV per atom below the crystal."]}, "run_times": {"this_property": ["r²SCAN single point with independent-particle optics (12 atoms, 324 k-points, 174 bands, k·p interpolation between the k-points): 3.1 min on 4 vCPUs (AMD EPYC)."]}}